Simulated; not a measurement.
{"material": "amorphous La₆₁Al₃₉ oxynitride with 49% N", "nominal_atomic_percent": {"Al": 17.69, "La": 27.67, "N": 26.78, "O": 27.87}, "how_its_cells_were_made": "The learned potential PET-MAD-S 1.6 cooled 6 melts of about 97 atoms (starting temperature 3400 to 3900 K) at 75 to 86 K/ps, with its pressure corrected to DFT's, to 45% of their starting temperature, and then to 300 K in a few ps. VASP, in r²SCAN+rVV10 without spin, then relaxed each glass's atoms and volume at 0 K. Springs kept the hot anions from pairing. So fast a quench leaves more disorder than a real glass has, and the composition may really crystallise or unmix.", "cell": "Number 5 of 6. One cell's values scatter about the glass's.", "atoms_in_the_cell": {"Al": 18, "La": 26, "N": 26, "O": 27}, "structure": {"method": "A learned potential's quench, last relaxed in r²SCAN+rVV10 by our DFT code.", "cubic_cell_side_angstrom": 11.538, "positions_angstrom": {"Al": [[6.56, 7.43, 10.59], [5.73, 6.7, 4.77], [4.42, 3.0, 9.38], [11.5, 7.69, 3.19], [6.73, 9.93, 11.32], [5.06, 11.23, 8.68], [9.5, 8.88, 10.21], [1.78, 3.28, 2.38], [8.48, 4.55, 10.4], [8.99, 3.25, 7.41], [6.35, 4.01, 0.11], [1.09, 7.31, 5.82], [11.11, 0.12, 10.84], [6.2, 9.68, 5.57], [1.92, 6.32, 2.32], [4.07, 3.58, 1.32], [6.94, 8.67, 8.31], [10.62, 1.47, 8.23]], "La": [[6.59, 5.82, 7.72], [8.61, 7.8, 5.26], [1.08, 0.21, 1.99], [9.14, 6.06, 1.53], [3.04, 4.97, 5.04], [3.82, 8.78, 7.01], [0.46, 7.22, 11.17], [9.55, 2.0, 1.49], [10.73, 3.27, 4.6], [10.48, 5.98, 8.15], [8.27, 0.73, 5.41], [0.86, 9.8, 8.63], [3.59, 0.92, 11.3], [0.47, 3.4, 10.74], [2.83, 9.16, 3.55], [7.12, 3.86, 3.79], [5.83, 2.73, 6.63], [6.09, 11.01, 2.71], [5.11, 6.58, 1.78], [2.39, 1.28, 7.53], [9.46, 9.86, 2.05], [3.82, 1.16, 4.12], [3.03, 5.92, 8.93], [3.72, 9.2, 11.17], [7.67, 1.1, 10.1], [11.5, 10.8, 5.18]], "N": [[6.31, 1.51, 4.19], [7.57, 11.1, 0.95], [7.75, 10.0, 4.56], [10.59, 1.7, 10.06], [5.82, 8.4, 0.51], [7.69, 8.93, 10.02], [10.6, 11.52, 1.03], [2.85, 4.81, 1.98], [6.16, 7.87, 6.06], [7.86, 3.02, 11.33], [4.59, 10.18, 4.86], [0.22, 0.27, 7.42], [0.27, 9.5, 3.08], [5.28, 1.55, 8.59], [1.42, 6.9, 4.04], [2.36, 6.38, 6.83], [3.21, 2.06, 1.92], [0.32, 2.69, 1.48], [3.3, 10.72, 8.31], [7.08, 5.71, 11.16], [8.48, 4.54, 8.57], [5.44, 10.96, 10.47], [8.28, 3.37, 5.75], [4.72, 3.3, 11.14], [10.11, 1.1, 4.07], [5.49, 7.54, 9.0]], "O": [[4.77, 4.33, 8.28], [8.29, 7.58, 7.67], [2.63, 2.64, 9.45], [10.89, 7.09, 6.12], [5.52, 5.04, 5.45], [1.52, 3.39, 4.14], [5.7, 4.21, 1.81], [9.83, 8.21, 0.31], [9.25, 4.1, 2.86], [6.98, 6.43, 3.51], [10.06, 5.12, 11.04], [1.49, 9.03, 6.19], [10.78, 3.13, 7.35], [9.74, 7.53, 3.25], [6.22, 10.19, 7.52], [4.24, 7.01, 3.91], [1.38, 11.33, 10.89], [2.23, 8.07, 9.76], [3.59, 10.65, 1.68], [10.73, 7.92, 9.31], [1.84, 0.04, 4.37], [3.66, 2.59, 5.93], [2.76, 7.6, 1.36], [8.78, 1.48, 7.86], [10.36, 10.39, 9.88], [0.89, 5.5, 9.64], [0.19, 6.46, 1.8]]}}, "density": {"method": "The volume that VASP's r²SCAN+rVV10 gave after the learned potential's quench.", "known_error": "It was 4% from the measured density (root mean square) in 45 oxide glasses and dense films.", "g_per_cm3": 5.29}, "thermal_conductivity": {"method": "Calculated by the harmonic theory of Allen and Feldman, in r²SCAN+rVV10 without spin, by our plane-wave PAW DFT code. That relaxed the cell's atoms again at its volume, to 0.003 eV/Å, and found its force constants by perturbation theory, at 500 eV and Γ. They were interpolated to 4×4×4 wavevectors, with the long-ranged forces of the Born charges. A mode's diffusivity sums its couplings to the others by the heat flux, and we gave that sum's delta function a Gaussian's standard deviation of 1.1 meV, which is four spacings of the lower half of the modes. The modes have Bose–Einstein statistics, and the structure is frozen at every temperature. Anharmonicity, the long free paths of sound waves, any electrons' heat and a film's interfaces are left out.", "known_error": "It usually reads low, and it failed its check on films. For about 55 bulk oxide glasses at room temperature, it gave a median 0.8 of the measured value, and 0.65 to 1.1 for eight in ten. About a quarter of those were measured as diffusivities, which we multiplied by our own heat capacities. For 19 oxide and nitride films the median was 0.8 too, but that range was 0.5 to 1.6, and it predicted the changes between one laboratory's films no better than assuming none. In–Zn and In–Ga–Zn oxides read 0.45 to 0.75, and no oxide of Hf or Zr could be checked. Other temperatures are nearly unchecked, and the cold values can be much lower still, as Si₃N₄'s was at 100 K.", "cautions": ["Some of these results are doubtful; see the notes after them."], "at_300_k_w_per_m_k": 0.722, "along_x_y_and_z_at_300_k_w_per_m_k": [0.748, 0.705, 0.715], "by_temperature_w_per_m_k": {"100 K": 0.378, "150 K": 0.512, "200 K": 0.608, "250 K": 0.675, "300 K": 0.722, "400 K": 0.78, "500 K": 0.812, "600 K": 0.831}, "notes_on_the_results": {"cautions": ["In this cell, some interpolated modes away from Γ are imaginary, and are left out."]}}, "dielectric_response": {"method": "Perturbation theory in r²SCAN+rVV10 by our DFT code, on a shifted 2×2×2 mesh, with the ions' part from the harmonic modes at Γ. One soft mode can dominate that part in a cell.", "known_error": "These weren't themselves checked against measurements. In 356 oxide cells both constants were a median 2% above those of a method in VASP, whose static constant erred by about 25% against measured oxides. That one was 1.6 to 1.8 times too high for five of nine films with much La or Zr, and only 0.4 to 0.6 of the four highest measured constants, those of Nb₂O₅, SrTa₂O₆, LaLuO₃ and a bismuth borate.", "electronic_dielectric_constant": 4.95, "static_dielectric_constant": 24.9, "mean_born_charges_e": {"Al": 2.46, "La": 3.93, "N": -2.99, "O": -2.55}}, "run_times": ["r²SCAN+rVV10 relaxation, perturbation theory with a field and Allen–Feldman sums in our DFT code (97 atoms): 555 s on 16 vCPUs (AMD EPYC)."]}